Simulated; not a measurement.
{"formula": "C11H15NO3", "space_group": "P-1", "property": "effective masses", "method": {"name": "r²SCAN+rVV10 without spin–orbit coupling or phonons, as the bare bands' conductivity masses, averaged over each edge's carriers at 300 K", "program": "The DFT code and BoltzTraP2 26.3.1"}, "notes": ["A carrier's mass is the harmonic mean over directions.", "The distance to the next band is the least at one k-point, among the states within 0.1 eV of the edge.", "Coordinates of k are in the reciprocal axes of the conventional cell.", "The remaining notes are on the crystal's structure and ground state.", "In a crystal of molecules, the gap in r²SCAN+rVV10 was typically 35 to 45% narrower than by G₀W₀ in our tests."], "values": {"electron_mass_mₑ": 4.1, "electron_masses_by_direction_mₑ": {"at 30° from the normal to the bc plane": 2.5, "at 7° from [1−11]": 3.2, "at 20° from b": 33}, "electron_density_of_states_mass_mₑ": 3.9, "effective_density_of_conduction_states_at_300_K_per_cm3": 1.9e+20, "conduction_bottom_at": "zone-boundary point k = (0.5, 0, 0.5)", "distance_to_the_next_conduction_band_eV": 0.25, "hole_mass_mₑ": 3.9, "hole_masses_by_direction_mₑ": {"at 3° from [01−1]": 1.5, "at 15° from [110]": 15, "at 29° from the normal to the bc plane": 26}, "hole_density_of_states_mass_mₑ": 5.3, "effective_density_of_valence_states_at_300_K_per_cm3": 3.1e+20, "valence_top_at": "zone-boundary point k = (0, 0, 0.5)", "distance_to_the_next_valence_band_eV": 0.17}, "structure": {"cell": {"a": 5.034, "b": 9.106, "c": 11.82, "alpha": 67.07, "beta": 83.5, "gamma": 85.73}, "sites": [["C", "2i", 0.0172, 0.2789, 0.1301], ["C", "2i", 0.0271, 0.7899, 0.5488], ["C", "2i", 0.079, 0.7455, 0.6756], ["C", "2i", 0.1588, 0.6296, 0.3358], ["C", "2i", 0.1616, 0.6649, 0.1981], ["C", "2i", 0.2109, 0.7799, 0.3556], ["C", "2i", 0.2289, 0.6436, 0.8637], ["C", "2i", 0.2905, 0.6597, 0.7408], ["C", "2i", 0.42, 0.7422, 0.1263], ["C", "2i", 0.4771, 0.849, 0.2885], ["C", "2i", 0.4732, 0.8887, 0.1515], ["H", "2i", 0.0319, 0.4195, 0.6148], ["H", "2i", -0.0078, 0.7463, 0.1617], ["H", "2i", 0.0507, 0.8705, 0.3241], ["H", "2i", 0.1339, 0.2645, 0.0525], ["H", "2i", 0.1309, 0.5555, 0.1845], ["H", "2i", 0.2757, 0.1481, 0.2689], ["H", "2i", 0.315, 0.5398, 0.3769], ["H", "2i", 0.3475, 0.5828, 0.9402], ["H", "2i", 0.3163, 0.9811, 0.1169], ["H", "2i", 0.3368, 0.0583, 0.8956], ["H", "2i", 0.4086, 0.7751, 0.0275], ["H", "2i", 0.3649, 0.242, 0.6743], ["H", "2i", 0.468, 0.6174, 0.7012], ["H", "2i", 0.3866, 0.0412, 0.6184], ["H", "2i", 0.4127, 0.3445, 0.8468], ["O", "2i", 0.1779, 0.1397, 0.4939], ["O", "2i", 0.2281, 0.741, 0.4852], ["O", "2i", 0.4695, 0.0103, 0.6953], ["N", "2i", 0.1058, 0.2185, 0.2437]], "relaxed_in": "r²SCAN+rVV10", "starting_structure": "a measured one from the Crystallography Open Database"}, "ground_state": {"method": "r²SCAN+rVV10", "program": "dft", "energy_above_hull_meV_per_atom": 146, "magnetic_order": "none"}, "notes_on_the_results": {"notes": ["The remaining notes are on the crystal's structure and ground state.", "Its volume ends 8% smaller than in the measured structure from which it began. The calculation leaves out thermal and zero-point expansion."], "on_the_method": {"known_error": "We have no test on crystals of molecules or on bands as narrow as its electrons' and holes', whose masses depend strongly on the functional, and whose real carriers often hop as small polarons."}}, "run_times": {"this_property": ["r²SCAN+rVV10 single point with band energies, 5 runs (60 atoms, 24 k-points): from 16 s (bands at 58 k-points) to 75 s (bands at 302 k-points) on 16 vCPUs, summing to 3.0 min.", "BoltzTraP2, band interpolation and Boltzmann transport (60 atoms, 4 bands, 538 irreducible k-points): 4 s on 4 vCPUs (Intel Xeon).", "Together these used 48 vCPU-minutes."]}}